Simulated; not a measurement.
{"formula": "MgIn5Sn4", "space_group": "P4/mmm", "property": "plasma frequency and Fermi velocity", "method": {"name": "r²SCAN", "program": "The DFT code and BoltzTraP2 26.3.1", "known_error": "In our tests on 28 metals, its plasma frequencies missed the measured ones by 13% in the median and were mostly too high, most of all in the magnets Fe and FeSn, at 1.7 and 2.6 times the measured."}, "notes": ["BoltzTraP2 interpolated the bands from 3570 irreducible k-points. The sums over the Fermi surface are at 300 K, without spin–orbit coupling. The plasma frequency is Drude's, unscreened. All electrons are taken to have one mean free path λ, which isn't calculated. Correlations that make electrons heavier are left out.", "The remaining notes are on the crystal's structure and ground state.", "r²SCAN puts grey tin, the reference for Sn, about 0.1 eV per atom too far below white tin, the metal (against the real difference in Mehl et al., arXiv:2010.07168). So a metal's formation energy can be about 0.1 eV too high for each Sn atom, as our fit to measured intermetallics also finds, with a wide scatter. That changes its energy above the hull only where elemental Sn is a competing phase."], "structure": {"cell": {"a": 4.044, "c": 16.038}, "sites": [["Mg", "1a", 0, 0, 0], ["In", "1d", 0.5, 0.5, 0.5], ["In", "2h", 0.5, 0.5, 0.0979], ["In", "2h", 0.5, 0.5, 0.2968], ["Sn", "2g", 0, 0, 0.1905], ["Sn", "2g", 0, 0, 0.3936]], "relaxed_in": "r²SCAN", "starting_structure": "a calculated one from the Alexandria database"}, "values": {"plasma_frequency_eV": 8.3, "rms_fermi_velocity_1e5_m_per_s": 12.2, "resistivity_times_mean_free_path_1e-16_ohm_m2": 9.08, "lowest_plasma_frequency_eV": 8.17, "highest_plasma_frequency_eV": 8.37, "resistivity_times_mean_free_path_along_best_axis_1e-16_ohm_m2": 8.97, "resistivity_times_mean_free_path_along_worst_axis_1e-16_ohm_m2": 9.29}, "ground_state": {"method": "r²SCAN", "program": "dft", "energy_above_hull_meV_per_atom": 124, "magnetic_order": "none"}, "notes_on_the_results": {"notes": ["The plasma frequency is 8.37 eV in the ab plane and 8.17 along c, with a root mean square of 8.30. On their own k-mesh, these sums have 0.46 states per eV and atom at the Fermi level.", "The resistivity times λ is 8.97 × 10⁻¹⁶ Ω m² in the ab plane and 9.29 along c, with a harmonic mean of 9.08."]}, "run_times": {"this_property": ["r²SCAN single point with band energies (10 atoms, 196 k-points, bands at 40 k-points): 21 s on 4 vCPUs (AMD EPYC).", "r²SCAN single point with band energies, 11 runs (10 atoms, 196 k-points): from 9 s (bands at 90 k-points) to 65 s (bands at 1,785 k-points) on 16 vCPUs, summing to 4.9 min.", "BoltzTraP2, band interpolation and Boltzmann transport, 5 runs (10 atoms, 13 bands): from 15 s (40 irreducible k-points) to 25 s (1,309 irreducible k-points) on 4 vCPUs (AMD EPYC), summing to 98 s.", "BoltzTraP2, band interpolation and Boltzmann transport (10 atoms, 13 bands, 3,570 irreducible k-points): 89 s on 32 vCPUs (AMD EPYC).", "Together these used 2.2 vCPU-hours."]}}